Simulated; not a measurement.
{"material": "amorphous Sc₂Sn₂O₇ on 4H-SiC", "family": "amorphous insulators on GaN and silicon carbide", "design": {"channel": "4H-SiC", "host": "Sc", "guest": "Sn", "share": 0.5, "nitrogen": 0}, "what": "one periodic stack of amorphous Sc₂Sn₂O₇ and 4H-SiC(0001), with two interfaces", "formula": "Sc18Sn18C120H24O75Si120", "method": "Quenched from the melt with the learned potential PET-MAD, and partly relaxed in r²SCAN with the channel's inner planes held. The barriers use this stack's line-up, HSE06 edges for the channel, and dielectric-dependent PBE0 edges for the vibrating glass. The channel is two mirrored halves, whose backs are capped with hydrogen and face each other across a gap.", "check_against_measurements": {"summary": "Barriers for holes were compared with 18 photoemission values from three groups, mostly of simple oxides on GaN. A change of insulator within one group's values was 0.63 eV off, against 1.03 eV for predicting no change, but among the metal oxides alone it was hardly better than predicting no change. Barriers for electrons failed the same check (1.6 eV off, no better than no change), and oxynitrides, the interface's own dipole and the other properties are unchecked.", "properties": {"barrier for holes": {"bar": "missed, with an error in a change of 0.63 eV, where 0.5 was allowed and predicting no change gives 1.03", "least_change_taken_as_resolved": "0.65 eV"}}, "failed": {"barrier for electrons": "an error in a change of 1.63 eV, against a bar of 0.50 and 1.60 for predicting no change"}}, "known_limit": "Against 12 measured cases on GaN and SiC, ten of this method's conduction edges were within about 0.8 eV, as often high as low. MgO's was about 3 eV too low, and that of an oxide of Al and Ti 1.5 eV too high. So a change in the barrier for electrons between insulators was no better than predicting none.", "caveats": ["By our own rule, a cell is partly crystallised if its cations' strongest Bragg peak is over half a perfect crystal's. Glassy ones have 0.15 to 0.4 of it, and some lie between.", "The hybrid's gaps of these glasses can miss those of real films by about 2 eV either way. Silica's is 9.9 eV against a measured 8.9 (Afanas'ev and Stesmans, 2000), and MgO's barriers on GaN are 2.3 eV for holes and 0.1 for electrons, against a measured 1.2 and 2.8 (Supardan and colleagues, 2019)."], "quench_ps": 13.8, "partly_crystallised": false, "strongest_bragg_peak_of_the_cations": 0.261, "barriers_ev": {"electrons": -1.013, "holes": 2.095}, "r2scan_gap_at_one_k_point_ev": 1.502, "largest_force_left_ev_angstrom": 0.088, "structure_from_learned_potential": {"lattice_angstrom": [[9.228, 5.328, 0.0], [-9.228, 5.328, 0.0], [0.0, 0.0, 44.031]], "sites_fractional": [["Si", 0.9995, 0.4978, 0.6212], ["Si", 0.1658, 0.8332, 0.6225], ["Si", 0.0012, 0.0026, 0.6231], ["Si", 0.168, 0.3355, 0.6221], ["Si", 0.3311, 0.6674, 0.6221], ["Si", 0.3313, 0.1672, 0.6236], ["Si", 0.4981, 0.5027, 0.624], ["Si", 0.6659, 0.8316, 0.6242], ["Si", 0.499, 0.0049, 0.6249], ["Si", 0.6665, 0.3331, 0.6236], ["Si", 0.8339, 0.667, 0.6222], ["Si", 0.8308, 0.1669, 0.6224], ["C", 0.1649, 0.6662, 0.6078], ["C", 0.3325, 0.0012, 0.6089], ["C", 0.1664, 0.1671, 0.6084], ["C", 0.334, 0.5025, 0.6078], ["C", 0.5012, 0.8366, 0.6101], ["C", 0.4996, 0.3352, 0.6098], ["C", 0.6663, 0.6671, 0.6089], ["C", 0.8316, 0.9986, 0.6094], ["C", 0.6648, 0.1674, 0.6082], ["C", 0.8325, 0.4996, 0.6085], ["C", 0.9996, 0.8349, 0.6082], ["C", 0.9992, 0.3322, 0.6078], ["Si", 0.1663, 0.6665, 0.5651], ["Si", 0.3334, 0.0005, 0.5658], ["Si", 0.1667, 0.1663, 0.5655], ["Si", 0.3337, 0.5004, 0.5653], ["Si", 0.5008, 0.8345, 0.5661], ["Si", 0.4999, 0.3337, 0.5661], ["Si", 0.6663, 0.6668, 0.5657], ["Si", 0.8326, 0.9992, 0.5658], ["Si", 0.6658, 0.1666, 0.5656], ["Si", 0.8327, 0.4996, 0.5654], ["Si", 0.0, 0.8339, 0.5654], ["Si", 0.9998, 0.3331, 0.5651], ["C", 0.1667, 0.5, 0.551], ["C", 0.3333, 0.8333, 0.551], ["C", 0.1667, 1.0, 0.551], ["C", 0.3333, 0.3333, 0.551], ["C", 0.5, 0.6667, 0.551], ["C", 0.5, 0.1667, 0.551], ["C", 0.6667, 0.5, 0.551], ["C", 0.8333, 0.8333, 0.551], ["C", 0.6667, 1.0, 0.551], ["C", 0.8333, 0.3333, 0.551], ["C", 0.0, 0.6667, 0.551], ["C", 0.0, 0.1667, 0.551], ["Si", 0.1667, 0.5, 0.508], ["Si", 0.3333, 0.8333, 0.508], ["Si", 0.1667, 1.0, 0.508], ["Si", 0.3333, 0.3333, 0.508], ["Si", 0.5, 0.6667, 0.508], ["Si", 0.5, 0.1667, 0.508], ["Si", 0.6667, 0.5, 0.508], ["Si", 0.8333, 0.8333, 0.508], ["Si", 0.6667, 1.0, 0.508], ["Si", 0.8333, 0.3333, 0.508], ["Si", 0.0, 0.6667, 0.508], ["Si", 0.0, 0.1667, 0.508], ["C", 0.1667, 0.6667, 0.4937], ["C", 0.3333, 0.0, 0.4937], ["C", 0.1667, 0.1667, 0.4937], ["C", 0.3333, 0.5, 0.4937], ["C", 0.5, 0.8333, 0.4937], ["C", 0.5, 0.3333, 0.4937], ["C", 0.6667, 0.6667, 0.4937], ["C", 0.8333, 0.0, 0.4937], ["C", 0.6667, 0.1667, 0.4937], ["C", 0.8333, 0.5, 0.4937], ["C", 0.0, 0.8333, 0.4937], ["C", 0.0, 0.3333, 0.4937], ["Si", 0.1667, 0.6667, 0.4508], ["Si", 0.3333, 0.0, 0.4508], ["Si", 0.1667, 0.1667, 0.4508], ["Si", 0.3333, 0.5, 0.4508], ["Si", 0.5, 0.8333, 0.4508], ["Si", 0.5, 0.3333, 0.4508], ["Si", 0.6667, 0.6667, 0.4508], ["Si", 0.8333, 0.0, 0.4508], ["Si", 0.6667, 0.1667, 0.4508], ["Si", 0.8333, 0.5, 0.4508], ["Si", 0.0, 0.8333, 0.4508], ["Si", 0.0, 0.3333, 0.4508], ["C", 1.0, 0.5, 0.4367], ["C", 0.1667, 0.8333, 0.4367], ["C", 0.0, 0.0, 0.4367], ["C", 0.1667, 0.3333, 0.4367], ["C", 0.3333, 0.6667, 0.4367], ["C", 0.3333, 0.1667, 0.4367], ["C", 0.5, 0.5, 0.4367], ["C", 0.6667, 0.8333, 0.4367], ["C", 0.5, 1.0, 0.4367], ["C", 0.6667, 0.3333, 0.4367], ["C", 0.8333, 0.6667, 0.4367], ["C", 0.8333, 0.1667, 0.4367], ["Si", 1.0, 0.5, 0.3936], ["Si", 0.1667, 0.8333, 0.3936], ["Si", 0.0, 0.0, 0.3936], ["Si", 0.1667, 0.3333, 0.3936], ["Si", 0.3333, 0.6667, 0.3936], ["Si", 0.3333, 0.1667, 0.3936], ["Si", 0.5, 0.5, 0.3936], ["Si", 0.6667, 0.8333, 0.3936], ["Si", 0.5, 1.0, 0.3936], ["Si", 0.6667, 0.3333, 0.3936], ["Si", 0.8333, 0.6667, 0.3936], ["Si", 0.8333, 0.1667, 0.3936], ["C", 0.1667, 0.6667, 0.3793], ["C", 0.3333, 0.0, 0.3793], ["C", 0.1667, 0.1667, 0.3793], ["C", 0.3333, 0.5, 0.3793], ["C", 0.5, 0.8333, 0.3793], ["C", 0.5, 0.3333, 0.3793], ["C", 0.6667, 0.6667, 0.3793], ["C", 0.8333, 0.0, 0.3793], ["C", 0.6667, 0.1667, 0.3793], ["C", 0.8333, 0.5, 0.3793], ["C", 0.0, 0.8333, 0.3793], ["C", 0.0, 0.3333, 0.3793], ["H", 0.1667, 0.6667, 0.355], ["H", 0.3333, 0.0, 0.355], ["H", 0.1667, 0.1667, 0.355], ["H", 0.3333, 0.5, 0.355], ["H", 0.5, 0.8333, 0.355], ["H", 0.5, 0.3333, 0.355], ["H", 0.6667, 0.6667, 0.355], ["H", 0.8333, 0.0, 0.355], ["H", 0.6667, 0.1667, 0.355], ["H", 0.8333, 0.5, 0.355], ["H", 0.0, 0.8333, 0.355], ["H", 0.0, 0.3333, 0.355], ["Si", 0.0047, 0.504, 0.9977], ["Si", 0.1657, 0.8365, 0.9986], ["Si", 0.9954, 0.9978, 0.0004], ["Si", 0.1638, 0.3343, 0.0016], ["Si", 0.333, 0.6692, 0.0006], ["Si", 0.3303, 0.1689, 0.9993], ["Si", 0.4972, 0.4988, 0.9989], ["Si", 0.6685, 0.8343, 0.0007], ["Si", 0.5046, 0.0053, 0.0006], ["Si", 0.6681, 0.3314, 0.9997], ["Si", 0.829, 0.6647, 0.9981], ["Si", 0.8346, 0.1694, 0.0001], ["C", 0.1668, 0.6703, 0.0137], ["C", 0.3335, 0.0029, 0.0133], ["C", 0.1638, 0.1654, 0.0145], ["C", 0.3339, 0.5016, 0.0144], ["C", 0.5014, 0.8352, 0.0143], ["C", 0.4999, 0.3334, 0.0132], ["C", 0.6644, 0.6649, 0.0137], ["C", 0.8327, 0.0016, 0.0146], ["C", 0.6693, 0.1693, 0.0152], ["C", 0.8347, 0.5012, 0.0125], ["C", 0.9966, 0.831, 0.0136], ["C", 0.9989, 0.3366, 0.0145], ["Si", 0.1662, 0.6672, 0.0567], ["Si", 0.3331, 0.0005, 0.0566], ["Si", 0.1661, 0.166, 0.0572], ["Si", 0.3339, 0.5005, 0.0571], ["Si", 0.5003, 0.8336, 0.0572], ["Si", 0.4999, 0.3332, 0.0567], ["Si", 0.6662, 0.666, 0.0568], ["Si", 0.8333, 0.0004, 0.0573], ["Si", 0.6673, 0.1674, 0.0574], ["Si", 0.834, 0.5005, 0.0562], ["Si", 0.9992, 0.8323, 0.0567], ["Si", 0.9995, 0.3343, 0.0571], ["C", 0.1667, 0.5, 0.0714], ["C", 0.3333, 0.8333, 0.0714], ["C", 0.1667, 1.0, 0.0714], ["C", 0.3333, 0.3333, 0.0714], ["C", 0.5, 0.6667, 0.0714], ["C", 0.5, 0.1667, 0.0714], ["C", 0.6667, 0.5, 0.0714], ["C", 0.8333, 0.8333, 0.0714], ["C", 0.6667, 1.0, 0.0714], ["C", 0.8333, 0.3333, 0.0714], ["C", 0.0, 0.6667, 0.0714], ["C", 0.0, 0.1667, 0.0714], ["Si", 0.1667, 0.5, 0.1144], ["Si", 0.3333, 0.8333, 0.1144], ["Si", 0.1667, 1.0, 0.1144], ["Si", 0.3333, 0.3333, 0.1144], ["Si", 0.5, 0.6667, 0.1144], ["Si", 0.5, 0.1667, 0.1144], ["Si", 0.6667, 0.5, 0.1144], ["Si", 0.8333, 0.8333, 0.1144], ["Si", 0.6667, 1.0, 0.1144], ["Si", 0.8333, 0.3333, 0.1144], ["Si", 0.0, 0.6667, 0.1144], ["Si", 0.0, 0.1667, 0.1144], ["C", 0.1667, 0.6667, 0.1287], ["C", 0.3333, 0.0, 0.1287], ["C", 0.1667, 0.1667, 0.1287], ["C", 0.3333, 0.5, 0.1287], ["C", 0.5, 0.8333, 0.1287], ["C", 0.5, 0.3333, 0.1287], ["C", 0.6667, 0.6667, 0.1287], ["C", 0.8333, 0.0, 0.1287], ["C", 0.6667, 0.1667, 0.1287], ["C", 0.8333, 0.5, 0.1287], ["C", 0.0, 0.8333, 0.1287], ["C", 0.0, 0.3333, 0.1287], ["Si", 0.1667, 0.6667, 0.1716], ["Si", 0.3333, 0.0, 0.1716], ["Si", 0.1667, 0.1667, 0.1716], ["Si", 0.3333, 0.5, 0.1716], ["Si", 0.5, 0.8333, 0.1716], ["Si", 0.5, 0.3333, 0.1716], ["Si", 0.6667, 0.6667, 0.1716], ["Si", 0.8333, 0.0, 0.1716], ["Si", 0.6667, 0.1667, 0.1716], ["Si", 0.8333, 0.5, 0.1716], ["Si", 0.0, 0.8333, 0.1716], ["Si", 0.0, 0.3333, 0.1716], ["C", 1.0, 0.5, 0.1857], ["C", 0.1667, 0.8333, 0.1857], ["C", 0.0, 0.0, 0.1857], ["C", 0.1667, 0.3333, 0.1857], ["C", 0.3333, 0.6667, 0.1857], ["C", 0.3333, 0.1667, 0.1857], ["C", 0.5, 0.5, 0.1857], ["C", 0.6667, 0.8333, 0.1857], ["C", 0.5, 1.0, 0.1857], ["C", 0.6667, 0.3333, 0.1857], ["C", 0.8333, 0.6667, 0.1857], ["C", 0.8333, 0.1667, 0.1857], ["Si", 1.0, 0.5, 0.2287], ["Si", 0.1667, 0.8333, 0.2287], ["Si", 0.0, 0.0, 0.2287], ["Si", 0.1667, 0.3333, 0.2287], ["Si", 0.3333, 0.6667, 0.2287], ["Si", 0.3333, 0.1667, 0.2287], ["Si", 0.5, 0.5, 0.2287], ["Si", 0.6667, 0.8333, 0.2287], ["Si", 0.5, 1.0, 0.2287], ["Si", 0.6667, 0.3333, 0.2287], ["Si", 0.8333, 0.6667, 0.2287], ["Si", 0.8333, 0.1667, 0.2287], ["C", 0.1667, 0.6667, 0.2431], ["C", 0.3333, 0.0, 0.2431], ["C", 0.1667, 0.1667, 0.2431], ["C", 0.3333, 0.5, 0.2431], ["C", 0.5, 0.8333, 0.2431], ["C", 0.5, 0.3333, 0.2431], ["C", 0.6667, 0.6667, 0.2431], ["C", 0.8333, 0.0, 0.2431], ["C", 0.6667, 0.1667, 0.2431], ["C", 0.8333, 0.5, 0.2431], ["C", 0.0, 0.8333, 0.2431], ["C", 0.0, 0.3333, 0.2431], ["H", 0.1667, 0.6667, 0.2674], ["H", 0.3333, 0.0, 0.2674], ["H", 0.1667, 0.1667, 0.2674], ["H", 0.3333, 0.5, 0.2674], ["H", 0.5, 0.8333, 0.2674], ["H", 0.5, 0.3333, 0.2674], ["H", 0.6667, 0.6667, 0.2674], ["H", 0.8333, 0.0, 0.2674], ["H", 0.6667, 0.1667, 0.2674], ["H", 0.8333, 0.5, 0.2674], ["H", 0.0, 0.8333, 0.2674], ["H", 0.0, 0.3333, 0.2674], ["O", 0.7026, 0.4294, 0.8397], ["O", 0.9803, 0.7494, 0.8423], ["Sc", 0.1926, 0.1982, 0.8169], ["Sc", 0.009, 0.8921, 0.7492], ["O", 0.5927, 0.0243, 0.9084], ["Sc", 0.1809, 0.5202, 0.8382], ["O", 0.1576, 0.3396, 0.9653], ["Sn", 0.3613, 0.1813, 0.7541], ["O", 0.3164, 0.0595, 0.7934], ["O", 0.5765, 0.9353, 0.8365], ["O", 0.8194, 0.8844, 0.7273], ["Sn", 0.3335, 0.4967, 0.7608], ["O", 0.7009, 0.1913, 0.8119], ["O", 0.9952, 0.4912, 0.6591], ["O", 0.4189, 0.2835, 0.7136], ["O", 0.8405, 0.1706, 0.963], ["O", 0.0027, 0.0062, 0.6609], ["O", 0.9241, 0.4924, 0.7155], ["O", 0.0582, 0.6547, 0.8979], ["Sn", 0.7233, 0.1949, 0.9321], ["O", 0.7195, 0.8673, 0.7956], ["O", 0.9786, 0.8904, 0.9067], ["O", 0.268, 0.5065, 0.9105], ["O", 0.3241, 0.6702, 0.6591], ["O", 0.1442, 0.1795, 0.9128], ["Sc", 0.055, 0.5728, 0.7549], ["O", 0.1073, 0.6361, 0.8058], ["Sc", 0.5019, 0.7378, 0.8154], ["Sc", 0.1526, 0.8522, 0.806], ["Sn", 0.1739, 0.6183, 0.9288], ["O", 0.8635, 0.2088, 0.8905], ["O", 0.1195, 0.4254, 0.7577], ["O", 0.8428, 0.6708, 0.6597], ["Sc", 0.7965, 0.0679, 0.8121], ["O", 0.1309, 0.1066, 0.7365], ["O", 0.9484, 0.422, 0.846], ["O", 0.4727, 0.8844, 0.7789], ["Sn", 0.8642, 0.3123, 0.69], ["Sn", 0.5763, 0.4705, 0.8075], ["O", 0.6725, 0.8341, 0.9632], ["O", 0.2862, 0.8883, 0.8452], ["O", 0.1639, 0.8474, 0.9614], ["Sn", 0.7443, 0.2818, 0.8616], ["O", 0.8735, 0.9986, 0.848], ["Sc", 0.2246, 0.2591, 0.6925], ["Sc", 0.6419, 0.4539, 0.9295], ["O", 0.3088, 0.5599, 0.8029], ["O", 0.4941, 0.5126, 0.6613], ["Sc", 0.5117, 0.6043, 0.8806], ["Sn", 0.2977, 0.365, 0.9342], ["Sc", 0.7123, 0.2593, 0.7633], ["Sn", 0.1179, 0.8436, 0.8772], ["Sn", 0.0068, 0.2051, 0.752], ["O", 0.3313, 0.4732, 0.7151], ["Sn", 0.8969, 0.5405, 0.8183], ["Sn", 0.4497, 0.643, 0.6871], ["Sc", 0.8362, 0.8086, 0.8238], ["O", 0.5271, 0.0179, 0.9642], ["Sn", 0.8544, 0.8388, 0.6845], ["O", 0.8723, 0.4359, 0.7771], ["Sc", 0.3741, 0.1991, 0.8722], ["O", 0.5585, 0.3083, 0.7758], ["O", 0.5382, 0.6002, 0.7749], ["O", 0.3812, 0.6704, 0.857], ["O", 0.1639, 0.8262, 0.6592], ["O", 0.6102, 0.7861, 0.9059], ["O", 0.8046, 0.6531, 0.9605], ["O", 0.3362, 0.6796, 0.9635], ["O", 0.5218, 0.1385, 0.8595], ["O", 0.3136, 0.1766, 0.9615], ["O", 0.9828, 0.9828, 0.9631], ["Sc", 0.4544, 0.902, 0.8744], ["O", 0.7889, 0.6275, 0.7968], ["O", 0.6717, 0.3287, 0.6613], ["O", 0.3313, 0.1725, 0.6613], ["O", 0.2948, 0.3042, 0.7762], ["O", 0.8257, 0.1651, 0.659], ["O", 0.9825, 0.7866, 0.7097], ["O", 0.2018, 0.6776, 0.7176], ["O", 0.7845, 0.1041, 0.7608], ["O", 0.1415, 0.8051, 0.7602], ["O", 0.6709, 0.3233, 0.9622], ["O", 0.3937, 0.0404, 0.7269], ["O", 0.4968, 0.7795, 0.7224], ["O", 0.1628, 0.0736, 0.8555], ["Sc", 0.5087, 0.8523, 0.9378], ["Sn", 0.784, 0.7906, 0.9291], ["O", 0.6655, 0.8145, 0.6633], ["O", 0.4457, 0.3752, 0.903], ["O", 0.4965, 0.0184, 0.6619], ["O", 0.0093, 0.1811, 0.7967], ["O", 0.6096, 0.6447, 0.8383], ["Sn", 0.151, 0.0069, 0.9371], ["Sc", 0.6604, 0.8807, 0.7531], ["Sc", 0.3483, 0.8484, 0.7404], ["O", 0.0118, 0.9206, 0.7944], ["O", 0.7035, 0.6149, 0.9023], ["O", 0.6804, 0.2216, 0.7159], ["O", 0.9985, 0.2417, 0.7084], ["O", 0.2757, 0.0105, 0.9024], ["Sc", 0.4854, 0.0415, 0.8152], ["O", 0.4897, 0.4843, 0.961], ["O", 0.4059, 0.326, 0.8339], ["O", 0.3412, 0.7929, 0.9109], ["Sn", 0.5011, 0.1762, 0.6885], ["Sn", 0.0524, 0.6664, 0.6878], ["Sn", 0.0144, 0.1509, 0.8762], ["O", 0.1769, 0.3386, 0.6585], ["O", 0.7116, 0.3387, 0.9042], ["O", 0.146, 0.3176, 0.8494], ["O", 0.0173, 0.5133, 0.9605]]}, "structure_after_r2scan": {"lattice_angstrom": [[9.228, 5.328, 0.0], [-9.228, 5.328, 0.0], [0.0, 0.0, 44.031]], "sites_fractional": [["Si", 1.0, 0.4966, 0.6209], ["Si", 0.1665, 0.8317, 0.6222], ["Si", 0.0019, 0.0008, 0.6227], ["Si", 0.1686, 0.3343, 0.6217], ["Si", 0.3318, 0.6661, 0.6221], ["Si", 0.3329, 0.1665, 0.6234], ["Si", 0.4982, 0.5008, 0.6233], ["Si", 0.6677, 0.8305, 0.6239], ["Si", 0.5001, 0.0035, 0.6246], ["Si", 0.6671, 0.3326, 0.6231], ["Si", 0.8336, 0.6651, 0.6219], ["Si", 0.8321, 0.1659, 0.6221], ["C", 0.1658, 0.6651, 0.6078], ["C", 0.3331, 1.0, 0.6089], ["C", 0.1673, 0.1661, 0.6084], ["C", 0.3341, 0.5015, 0.6076], ["C", 0.5019, 0.8351, 0.6103], ["C", 0.5, 0.3341, 0.6093], ["C", 0.6664, 0.6656, 0.6086], ["C", 0.8325, 0.9979, 0.6092], ["C", 0.6659, 0.1663, 0.6082], ["C", 0.8334, 0.4987, 0.6083], ["C", 0.0002, 0.8332, 0.6081], ["C", 0.9998, 0.3313, 0.6077], ["Si", 0.1665, 0.6662, 0.5651], ["Si", 0.3334, 0.0003, 0.5658], ["Si", 0.1669, 0.1661, 0.5654], ["Si", 0.3336, 0.5003, 0.5652], ["Si", 0.501, 0.8342, 0.5661], ["Si", 0.4999, 0.3335, 0.5659], ["Si", 0.6663, 0.6665, 0.5655], ["Si", 0.8326, 0.999, 0.5657], ["Si", 0.666, 0.1663, 0.5655], ["Si", 0.833, 0.4995, 0.5652], ["Si", 0.0002, 0.8336, 0.5653], ["Si", 0.9999, 0.3329, 0.565], ["C", 0.1667, 0.5, 0.551], ["C", 0.3333, 0.8333, 0.551], ["C", 0.1667, 1.0, 0.551], ["C", 0.3333, 0.3333, 0.551], ["C", 0.5, 0.6667, 0.551], ["C", 0.5, 0.1667, 0.551], ["C", 0.6667, 0.5, 0.551], ["C", 0.8333, 0.8333, 0.551], ["C", 0.6667, 1.0, 0.551], ["C", 0.8333, 0.3333, 0.551], ["C", 0.0, 0.6667, 0.551], ["C", 0.0, 0.1667, 0.551], ["Si", 0.1667, 0.5, 0.508], ["Si", 0.3333, 0.8333, 0.508], ["Si", 0.1667, 1.0, 0.508], ["Si", 0.3333, 0.3333, 0.508], ["Si", 0.5, 0.6667, 0.508], ["Si", 0.5, 0.1667, 0.508], ["Si", 0.6667, 0.5, 0.508], ["Si", 0.8333, 0.8333, 0.508], ["Si", 0.6667, 1.0, 0.508], ["Si", 0.8333, 0.3333, 0.508], ["Si", 0.0, 0.6667, 0.508], ["Si", 0.0, 0.1667, 0.508], ["C", 0.1667, 0.6667, 0.4937], ["C", 0.3333, 0.0, 0.4937], ["C", 0.1667, 0.1667, 0.4937], ["C", 0.3333, 0.5, 0.4937], ["C", 0.5, 0.8333, 0.4937], ["C", 0.5, 0.3333, 0.4937], ["C", 0.6667, 0.6667, 0.4937], ["C", 0.8333, 0.0, 0.4937], ["C", 0.6667, 0.1667, 0.4937], ["C", 0.8333, 0.5, 0.4937], ["C", 0.0, 0.8333, 0.4937], ["C", 0.0, 0.3333, 0.4937], ["Si", 0.1667, 0.6667, 0.4508], ["Si", 0.3333, 0.0, 0.4508], ["Si", 0.1667, 0.1667, 0.4508], ["Si", 0.3333, 0.5, 0.4508], ["Si", 0.5, 0.8333, 0.4508], ["Si", 0.5, 0.3333, 0.4508], ["Si", 0.6667, 0.6667, 0.4508], ["Si", 0.8333, 0.0, 0.4508], ["Si", 0.6667, 0.1667, 0.4508], ["Si", 0.8333, 0.5, 0.4508], ["Si", 0.0, 0.8333, 0.4508], ["Si", 0.0, 0.3333, 0.4508], ["C", 1.0, 0.5, 0.4367], ["C", 0.1667, 0.8333, 0.4367], ["C", 0.0, 0.0, 0.4367], ["C", 0.1667, 0.3333, 0.4367], ["C", 0.3333, 0.6667, 0.4367], ["C", 0.3333, 0.1667, 0.4367], ["C", 0.5, 0.5, 0.4367], ["C", 0.6667, 0.8333, 0.4367], ["C", 0.5, 1.0, 0.4367], ["C", 0.6667, 0.3333, 0.4367], ["C", 0.8333, 0.6667, 0.4367], ["C", 0.8333, 0.1667, 0.4367], ["Si", 1.0, 0.5, 0.3936], ["Si", 0.1667, 0.8333, 0.3936], ["Si", 0.0, 0.0, 0.3936], ["Si", 0.1667, 0.3333, 0.3936], ["Si", 0.3333, 0.6667, 0.3936], ["Si", 0.3333, 0.1667, 0.3936], ["Si", 0.5, 0.5, 0.3936], ["Si", 0.6667, 0.8333, 0.3936], ["Si", 0.5, 1.0, 0.3936], ["Si", 0.6667, 0.3333, 0.3936], ["Si", 0.8333, 0.6667, 0.3936], ["Si", 0.8333, 0.1667, 0.3936], ["C", 0.1667, 0.6667, 0.3793], ["C", 0.3333, 0.0, 0.3793], ["C", 0.1667, 0.1667, 0.3793], ["C", 0.3333, 0.5, 0.3793], ["C", 0.5, 0.8333, 0.3793], ["C", 0.5, 0.3333, 0.3793], ["C", 0.6667, 0.6667, 0.3793], ["C", 0.8333, 0.0, 0.3793], ["C", 0.6667, 0.1667, 0.3793], ["C", 0.8333, 0.5, 0.3793], ["C", 0.0, 0.8333, 0.3793], ["C", 0.0, 0.3333, 0.3793], ["H", 0.1667, 0.6667, 0.355], ["H", 0.3333, 0.0, 0.355], ["H", 0.1667, 0.1667, 0.355], ["H", 0.3333, 0.5, 0.355], ["H", 0.5, 0.8333, 0.355], ["H", 0.5, 0.3333, 0.355], ["H", 0.6667, 0.6667, 0.355], ["H", 0.8333, 0.0, 0.355], ["H", 0.6667, 0.1667, 0.355], ["H", 0.8333, 0.5, 0.355], ["H", 0.0, 0.8333, 0.355], ["H", 0.0, 0.3333, 0.355], ["Si", 0.0049, 0.5027, 0.9976], ["Si", 0.166, 0.8352, 0.9986], ["Si", 0.9951, 0.9965, 0.0], ["Si", 0.1639, 0.3334, 0.001], ["Si", 0.3326, 0.6674, 0.0006], ["Si", 0.3303, 0.1681, 0.9994], ["Si", 0.4977, 0.498, 0.9991], ["Si", 0.6692, 0.8331, 0.0005], ["Si", 0.5033, 0.0033, 0.0008], ["Si", 0.666, 0.3307, 0.001], ["Si", 0.8294, 0.6636, 0.9984], ["Si", 0.8352, 0.1688, 0.0002], ["C", 0.167, 0.6693, 0.0136], ["C", 0.3335, 0.002, 0.0131], ["C", 0.1635, 0.1646, 0.0141], ["C", 0.3337, 0.5004, 0.0141], ["C", 0.5014, 0.834, 0.014], ["C", 0.4987, 0.3327, 0.0137], ["C", 0.6648, 0.6643, 0.0137], ["C", 0.8329, 0.0006, 0.0143], ["C", 0.6683, 0.1675, 0.0152], ["C", 0.8347, 0.5, 0.0126], ["C", 0.9971, 0.8303, 0.0134], ["C", 0.9996, 0.3356, 0.0143], ["Si", 0.1662, 0.667, 0.0567], ["Si", 0.3332, 0.0004, 0.0567], ["Si", 0.1658, 0.1658, 0.0571], ["Si", 0.3338, 0.5002, 0.0571], ["Si", 0.5004, 0.8333, 0.0571], ["Si", 0.4994, 0.333, 0.057], ["Si", 0.6661, 0.6658, 0.0569], ["Si", 0.8334, 0.0003, 0.0572], ["Si", 0.6672, 0.1669, 0.0576], ["Si", 0.8343, 0.5004, 0.0564], ["Si", 0.9992, 0.8322, 0.0567], ["Si", 0.9997, 0.334, 0.057], ["C", 0.1667, 0.5, 0.0714], ["C", 0.3333, 0.8333, 0.0714], ["C", 0.1667, 1.0, 0.0714], ["C", 0.3333, 0.3333, 0.0714], ["C", 0.5, 0.6667, 0.0714], ["C", 0.5, 0.1667, 0.0714], ["C", 0.6667, 0.5, 0.0714], ["C", 0.8333, 0.8333, 0.0714], ["C", 0.6667, 1.0, 0.0714], ["C", 0.8333, 0.3333, 0.0714], ["C", 0.0, 0.6667, 0.0714], ["C", 0.0, 0.1667, 0.0714], ["Si", 0.1667, 0.5, 0.1144], ["Si", 0.3333, 0.8333, 0.1144], ["Si", 0.1667, 1.0, 0.1144], ["Si", 0.3333, 0.3333, 0.1144], ["Si", 0.5, 0.6667, 0.1144], ["Si", 0.5, 0.1667, 0.1144], ["Si", 0.6667, 0.5, 0.1144], ["Si", 0.8333, 0.8333, 0.1144], ["Si", 0.6667, 1.0, 0.1144], ["Si", 0.8333, 0.3333, 0.1144], ["Si", 0.0, 0.6667, 0.1144], ["Si", 0.0, 0.1667, 0.1144], ["C", 0.1667, 0.6667, 0.1287], ["C", 0.3333, 0.0, 0.1287], ["C", 0.1667, 0.1667, 0.1287], ["C", 0.3333, 0.5, 0.1287], ["C", 0.5, 0.8333, 0.1287], ["C", 0.5, 0.3333, 0.1287], ["C", 0.6667, 0.6667, 0.1287], ["C", 0.8333, 0.0, 0.1287], ["C", 0.6667, 0.1667, 0.1287], ["C", 0.8333, 0.5, 0.1287], ["C", 0.0, 0.8333, 0.1287], ["C", 0.0, 0.3333, 0.1287], ["Si", 0.1667, 0.6667, 0.1716], ["Si", 0.3333, 0.0, 0.1716], ["Si", 0.1667, 0.1667, 0.1716], ["Si", 0.3333, 0.5, 0.1716], ["Si", 0.5, 0.8333, 0.1716], ["Si", 0.5, 0.3333, 0.1716], ["Si", 0.6667, 0.6667, 0.1716], ["Si", 0.8333, 0.0, 0.1716], ["Si", 0.6667, 0.1667, 0.1716], ["Si", 0.8333, 0.5, 0.1716], ["Si", 0.0, 0.8333, 0.1716], ["Si", 0.0, 0.3333, 0.1716], ["C", 1.0, 0.5, 0.1857], ["C", 0.1667, 0.8333, 0.1857], ["C", 0.0, 0.0, 0.1857], ["C", 0.1667, 0.3333, 0.1857], ["C", 0.3333, 0.6667, 0.1857], ["C", 0.3333, 0.1667, 0.1857], ["C", 0.5, 0.5, 0.1857], ["C", 0.6667, 0.8333, 0.1857], ["C", 0.5, 1.0, 0.1857], ["C", 0.6667, 0.3333, 0.1857], ["C", 0.8333, 0.6667, 0.1857], ["C", 0.8333, 0.1667, 0.1857], ["Si", 1.0, 0.5, 0.2287], ["Si", 0.1667, 0.8333, 0.2287], ["Si", 0.0, 0.0, 0.2287], ["Si", 0.1667, 0.3333, 0.2287], ["Si", 0.3333, 0.6667, 0.2287], ["Si", 0.3333, 0.1667, 0.2287], ["Si", 0.5, 0.5, 0.2287], ["Si", 0.6667, 0.8333, 0.2287], ["Si", 0.5, 1.0, 0.2287], ["Si", 0.6667, 0.3333, 0.2287], ["Si", 0.8333, 0.6667, 0.2287], ["Si", 0.8333, 0.1667, 0.2287], ["C", 0.1667, 0.6667, 0.2431], ["C", 0.3333, 0.0, 0.2431], ["C", 0.1667, 0.1667, 0.2431], ["C", 0.3333, 0.5, 0.2431], ["C", 0.5, 0.8333, 0.2431], ["C", 0.5, 0.3333, 0.2431], ["C", 0.6667, 0.6667, 0.2431], ["C", 0.8333, 0.0, 0.2431], ["C", 0.6667, 0.1667, 0.2431], ["C", 0.8333, 0.5, 0.2431], ["C", 0.0, 0.8333, 0.2431], ["C", 0.0, 0.3333, 0.2431], ["H", 0.1667, 0.6667, 0.2674], ["H", 0.3333, 0.0, 0.2674], ["H", 0.1667, 0.1667, 0.2674], ["H", 0.3333, 0.5, 0.2674], ["H", 0.5, 0.8333, 0.2674], ["H", 0.5, 0.3333, 0.2674], ["H", 0.6667, 0.6667, 0.2674], ["H", 0.8333, 0.0, 0.2674], ["H", 0.6667, 0.1667, 0.2674], ["H", 0.8333, 0.5, 0.2674], ["H", 0.0, 0.8333, 0.2674], ["H", 0.0, 0.3333, 0.2674], ["O", 0.7212, 0.4242, 0.8404], ["O", 0.9988, 0.7504, 0.843], ["Sc", 0.2167, 0.2072, 0.8168], ["Sc", 0.0296, 0.8869, 0.7481], ["O", 0.6031, 0.0168, 0.9087], ["Sc", 0.1998, 0.5249, 0.8375], ["O", 0.1602, 0.3383, 0.9645], ["Sn", 0.38, 0.1838, 0.7536], ["O", 0.3356, 0.0614, 0.7932], ["O", 0.595, 0.9343, 0.8355], ["O", 0.8387, 0.8809, 0.7268], ["Sn", 0.3554, 0.5002, 0.7601], ["O", 0.7159, 0.1871, 0.8081], ["O", 0.0001, 0.489, 0.659], ["O", 0.4396, 0.2882, 0.7134], ["O", 0.8375, 0.1712, 0.9631], ["O", 0.0041, 0.001, 0.6603], ["O", 0.9506, 0.488, 0.7162], ["O", 0.0614, 0.6387, 0.8976], ["Sn", 0.6947, 0.1781, 0.9369], ["O", 0.7395, 0.8683, 0.7947], ["O", 0.9854, 0.8793, 0.907], ["O", 0.2733, 0.4993, 0.9103], ["O", 0.3258, 0.6681, 0.6594], ["O", 0.1492, 0.1755, 0.9124], ["Sc", 0.0775, 0.5725, 0.7557], ["O", 0.1238, 0.6372, 0.8065], ["Sc", 0.5236, 0.7381, 0.8144], ["Sc", 0.1718, 0.8544, 0.8063], ["Sn", 0.1781, 0.6072, 0.929], ["O", 0.8754, 0.1977, 0.8864], ["O", 0.1397, 0.4228, 0.7572], ["O", 0.838, 0.6645, 0.6593], ["Sc", 0.8158, 0.0689, 0.8115], ["O", 0.1519, 0.1036, 0.7368], ["O", 0.9664, 0.4205, 0.8461], ["O", 0.4968, 0.8901, 0.7779], ["Sn", 0.8872, 0.3091, 0.6904], ["Sn", 0.597, 0.4687, 0.8075], ["O", 0.6745, 0.8316, 0.9628], ["O", 0.3013, 0.8848, 0.8467], ["O", 0.1667, 0.8464, 0.9613], ["Sn", 0.7653, 0.2829, 0.8644], ["O", 0.8951, 0.9966, 0.8465], ["Sc", 0.2507, 0.2743, 0.6908], ["Sc", 0.6495, 0.4555, 0.9305], ["O", 0.3266, 0.5706, 0.801], ["O", 0.4897, 0.5073, 0.6608], ["Sc", 0.5248, 0.5955, 0.8796], ["Sn", 0.3027, 0.3585, 0.9344], ["Sc", 0.7336, 0.2627, 0.7622], ["Sn", 0.1332, 0.8313, 0.8786], ["Sn", 0.0307, 0.2036, 0.7516], ["O", 0.3546, 0.4821, 0.7147], ["Sn", 0.914, 0.538, 0.8189], ["Sn", 0.464, 0.6518, 0.6859], ["Sc", 0.8552, 0.8083, 0.8233], ["O", 0.5234, 0.0125, 0.9637], ["Sn", 0.8661, 0.8323, 0.6841], ["O", 0.8936, 0.4374, 0.7773], ["Sc", 0.3908, 0.1946, 0.8721], ["O", 0.5782, 0.3113, 0.7751], ["O", 0.5567, 0.5975, 0.7759], ["O", 0.4007, 0.6694, 0.8562], ["O", 0.1663, 0.8236, 0.6591], ["O", 0.6142, 0.7788, 0.9055], ["O", 0.8064, 0.6508, 0.9606], ["O", 0.3373, 0.6765, 0.9634], ["O", 0.5433, 0.1379, 0.8591], ["O", 0.3153, 0.1747, 0.9612], ["O", 0.9824, 0.9797, 0.9624], ["Sc", 0.4728, 0.8936, 0.8736], ["O", 0.8064, 0.6226, 0.7971], ["O", 0.6728, 0.3307, 0.6604], ["O", 0.3374, 0.1735, 0.6612], ["O", 0.3155, 0.3079, 0.7756], ["O", 0.8306, 0.1631, 0.6589], ["O", 0.994, 0.7745, 0.709], ["O", 0.2257, 0.6786, 0.7176], ["O", 0.8093, 0.1077, 0.759], ["O", 0.1648, 0.8048, 0.7603], ["O", 0.6603, 0.3189, 0.9635], ["O", 0.4139, 0.0449, 0.7268], ["O", 0.5173, 0.7846, 0.7219], ["O", 0.1849, 0.0834, 0.8544], ["Sc", 0.5095, 0.8409, 0.9375], ["Sn", 0.791, 0.7899, 0.9294], ["O", 0.6705, 0.8125, 0.6632], ["O", 0.4543, 0.3708, 0.9033], ["O", 0.499, 0.016, 0.6617], ["O", 0.0289, 0.1748, 0.7959], ["O", 0.6294, 0.6448, 0.8381], ["Sn", 0.1529, 0.0034, 0.9371], ["Sc", 0.6827, 0.8872, 0.7521], ["Sc", 0.3704, 0.8532, 0.7401], ["O", 0.0252, 0.9089, 0.7932], ["O", 0.713, 0.6135, 0.9023], ["O", 0.6992, 0.2232, 0.7146], ["O", 0.0209, 0.2394, 0.7081], ["O", 0.2808, 0.0072, 0.9028], ["Sc", 0.5084, 0.0454, 0.8145], ["O", 0.4926, 0.4827, 0.9609], ["O", 0.4282, 0.331, 0.8344], ["O", 0.3437, 0.7851, 0.9095], ["Sn", 0.5165, 0.1796, 0.6878], ["Sn", 0.0764, 0.6633, 0.688], ["Sn", 0.0327, 0.1535, 0.8743], ["O", 0.1774, 0.337, 0.6582], ["O", 0.7174, 0.3297, 0.9066], ["O", 0.1663, 0.3239, 0.848], ["O", 0.019, 0.5125, 0.9604]]}, "definitions": "The barrier for holes is the channel's valence edge less the insulator's, and that for electrons is the insulator's conduction edge less the channel's. By our own rule, the glass's valence edge passes over one filled level for every 20 anions, which in oxides usually puts it 0.2 to 0.7 eV under the highest, and with nitrogen can put it further. Its conduction edge passes over up to as many empty levels that are spread over fewer than ten atoms.", "run_times": ["r²SCAN and HSE06 on the channel's crystal (8 atoms): 8 s on 16 vCPUs (Intel Xeon).", "melt, quench and vibrations of the glass with PET-MAD, 6 runs (110 atoms): 2,367 to 4,949 s each on 4 vCPUs (AMD EPYC).", "r²SCAN relaxation of the glass in the DFT code, 6 runs (110 atoms): 185 to 1,303 s each on 16 vCPUs (AMD EPYC, Intel Xeon).", "levels of the glass in the DFT code, once with HSE06 and twice with dielectric-dependent PBE0, 6 runs (110 atoms): 324 to 819 s each on 16 vCPUs (AMD EPYC, Intel Xeon).", "melt and quench of the insulator on the channel with PET-MAD, 10 runs (279 atoms): 785 to 2,337 s each on 16 vCPUs (AMD EPYC, Intel Xeon).", "r²SCAN relaxation of the stack in the DFT code, 10 runs (375 atoms): 186 to 452 s each on 16 vCPUs (AMD EPYC, Intel Xeon)."]}